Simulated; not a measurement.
{"material": "amorphous SiO₂/largely crystalline HfO₂ with an oxide layer of 50% W and 50% Zr, at 10.9×10¹⁴ cations/cm²", "family": "thinner and thicker dipole layers between amorphous silica and largely crystalline hafnia", "design": {"dopant": "Zr", "codopant": "W", "share": 50, "cations": 12}, "added_cations_1e14_per_cm2": {"W": 5.44, "Zr": 5.44}, "method": "Learned potentials made this structure. NEP89 quenched the two films, and PET-MAD relaxed them, and then, with every mass set to 25 u, melted the middle of the stack at 5000 K, held it at 3200 K for 4.5 ps, cooled it to 1400 K in 9 ps and then to 100 K, and relaxed it. r²SCAN at 500 eV (PAW, Γ point, dipole correction) then relaxed it for up to 12 steps, towards 0.12 eV/Å. Atoms tagged 0 stayed where the potentials put them, and those tagged 2 moved as one body. The undoped stacks' and crystalline oxides' values were calculated beforehand in the DFT code, with the same PAW files. A threshold shift is the vacuum step of a blank, which is the same stack with a layer of HfO₂, less this stack's. The blank's layer has as many cations as this one. What HSE06 adds to the blank is taken from a blank with eight. No cell was tested for whether bonds still join the silica to the hafnia.", "check_against_measurements": "At this dose the method failed its check. With La, Al and Y, mean shifts from the blank were 0.37 V off, where predicting no shift gives 0.29, though the three came out in the measured order. From the stack with no layer, which wasn't the check's zero, they were 0.20 V off. The measured values were interpolated or scaled from other doses, and the other elements and quantities are unchecked at this one. No measured shift was compared for W. No measured shift was compared for Zr.", "limits": "There is no silicon channel, gate metal or fixed charge, and the layer was put at the interface by hand. The potentials have no explicit long-range electrostatics. PET-MAD's energies favour large dipoles more than r²SCAN's do, so it probably exaggerates differences between layers. The slab's free faces can set its gap. The melt's height is fixed by an assumed volume for each oxide, which the added thickness mostly repeats.", "note": "This is one small glass. Its step scatters from glass to glass by 0.6 to 1.2 V, depending on the layer, so only the mean of many is a prediction. A state's shares are as the DFT code divides it among the atoms, and another division would give other shares.", "zero_of_the_shifts": "The blank only adds HfO₂ to HfO₂, which should shift nothing, yet its vacuum step lies 0.41 ± 0.05 V from that of the stack with no layer, for an unknown cause. So the zero of these shifts is unsure by about that much, and those from the blank were mostly more negative than the measured ones. This layer's mean shift is negative from the blank and positive from the stack with no layer, so the calculation doesn't show which way it moves a threshold.", "threshold_shift_of_all_cells_V": {"mean": -0.16, "standard_error": 0.068, "cells": 128, "mean_from_the_stack_with_no_layer": 0.25}, "r2SCAN": {"vacuum_step_hafnia_less_silica_eV": -1.518, "slab_gap_eV": 2.944, "highest_filled_state_shares": {"O": 0.94, "Si": 0.0, "Hf": 0.04, "Zr": 0.02, "W": 0.0}, "lowest_empty_state_shares": {"O": 0.39, "Si": 0.0, "Hf": 0.02, "Zr": 0.01, "W": 0.57}, "threshold_shift_V": -0.552, "largest_force_left_eV_per_angstrom": 0.37, "dopants": {"W": {"effective_coordination_number": 4.79, "oxygen_bond_angstrom": 1.855, "share_of_its_oxygens_on_Si": 0.17, "share_of_its_oxygens_on_Hf": 0.41}, "Zr": {"effective_coordination_number": 4.78, "oxygen_bond_angstrom": 2.061, "share_of_its_oxygens_on_Si": 0.33, "share_of_its_oxygens_on_Hf": 0.37}}, "Si_O_Si_bridges": 40, "oxygens_on_one_Si": 16, "O_O_bonds": 0}, "structure_from_the_learned_potentials": {"cell_angstrom": [10.5, 10.5, 32.0], "elements": "O O O Si O O Si Si O O O O O O Si O O Si Si O O O Si O O Si Si Si Si O O O Si Si O O O O O O O O O Si O Si O O O O O O Si Si Si O Si O Si O Si O O Si O Si Si O O O O O O O Hf Hf O O O Hf O O O Hf O Hf Hf O O O O Hf O Hf O O Hf O Hf O Hf O O Hf O Hf O O O O O O Hf O O O O Hf Hf Hf O O O O O Hf O Hf O O O Hf Hf Hf O O Hf O Hf O O O O O O Zr Zr O Zr O O O O O W Zr O O Zr O O W O O O O W O O O W W O O O O O W Zr O O O O O O O", "tags": "010101000100110001111001111100000010100001110011001100111000000011110011212111122111122221111111211112222122122221112211222111121211211221221121111111111111111111111111111111111111111111", "positions_angstrom": [[1.491, 1.993, 8.949], [2.341, 4.067, 10.504], [9.067, 2.102, 5.443], [2.401, 1.664, 16.284], [9.126, 8.83, 7.601], [1.71, 4.323, 13.907], [10.117, 4.784, 8.325], [3.852, 3.66, 6.612], [1.049, 8.034, 7.667], [4.933, 8.479, 10.356], [8.272, 7.332, 5.6], [5.706, 0.946, 8.17], [7.192, 1.807, 10.221], [0.23, 10.21, 9.068], [5.2, 6.271, 7.227], [8.322, 10.027, 5.405], [3.523, 3.583, 8.172], [0.449, 1.111, 9.821], [0.141, 4.729, 14.086], [10.13, 4.718, 12.536], [7.04, 8.65, 11.924], [2.605, 4.09, 5.7], [10.39, 8.672, 8.603], [0.97, 0.938, 11.35], [6.66, 6.711, 13.683], [8.461, 2.259, 11.167], [6.158, 9.407, 10.832], [9.14, 5.033, 11.321], [1.323, 4.971, 6.074], [8.034, 4.657, 5.797], [4.728, 7.453, 6.221], [4.507, 6.543, 8.674], [7.152, 0.854, 8.921], [3.943, 8.838, 6.517], [2.551, 7.363, 9.982], [4.949, 4.838, 6.522], [9.986, 4.94, 9.919], [9.481, 3.463, 7.621], [6.614, 1.457, 5.724], [8.233, 0.871, 7.702], [0.058, 4.29, 5.335], [7.126, 9.857, 9.609], [4.193, 6.154, 12.697], [3.894, 7.873, 9.304], [1.112, 4.947, 7.702], [1.286, 8.006, 6.055], [9.628, 1.982, 10.067], [3.702, 1.864, 10.38], [4.82, 10.1, 6.09], [6.773, 6.34, 7.488], [8.082, 3.822, 11.31], [10.473, 7.87, 10.03], [9.26, 3.594, 6.004], [5.319, 1.043, 6.58], [2.763, 2.922, 9.456], [1.753, 9.018, 11.761], [1.437, 10.405, 12.474], [9.29, 6.03, 7.685], [9.034, 8.709, 5.976], [0.013, 8.662, 5.327], [8.076, 6.075, 6.604], [2.578, 8.879, 5.666], [1.52, 6.485, 5.577], [8.101, 0.973, 6.079], [3.775, 2.016, 15.39], [1.325, 7.684, 10.951], [7.748, 7.42, 12.691], [6.499, 3.973, 18.71], [3.565, 8.89, 8.096], [4.25, 2.17, 6.184], [2.899, 0.616, 12.898], [7.776, 5.62, 16.969], [6.816, 5.387, 25.967], [3.89, 8.228, 18.255], [4.104, 5.624, 26.067], [3.823, 9.491, 22.065], [1.307, 6.539, 12.055], [2.031, 8.928, 21.501], [9.763, 3.536, 14.753], [4.22, 1.722, 26.106], [8.128, 0.273, 26.109], [4.41, 5.553, 18.24], [8.168, 1.403, 23.787], [8.626, 8.724, 22.128], [1.306, 8.084, 16.726], [6.885, 7.315, 25.28], [1.322, 3.58, 24.498], [5.182, 7.337, 26.5], [10.402, 3.505, 26.086], [7.437, 1.809, 21.109], [4.875, 3.47, 22.482], [8.484, 5.999, 19.118], [3.021, 7.05, 14.918], [2.948, 4.136, 18.799], [4.386, 3.148, 20.009], [5.542, 1.502, 13.63], [9.478, 9.095, 25.902], [6.911, 9.984, 22.472], [3.872, 5.453, 22.363], [8.149, 4.536, 20.546], [1.283, 7.064, 21.192], [7.944, 8.073, 26.673], [8.231, 6.197, 24.136], [9.094, 5.124, 25.66], [5.611, 1.971, 24.673], [1.005, 10.384, 20.364], [2.634, 2.131, 25.025], [4.814, 5.411, 24.252], [10.036, 10.177, 21.948], [2.25, 5.037, 25.504], [2.899, 0.014, 26.266], [8.403, 9.028, 24.191], [6.306, 3.893, 24.518], [10.386, 5.731, 20.563], [3.242, 9.507, 23.986], [2.193, 6.512, 22.993], [10.177, 6.784, 26.146], [4.093, 8.951, 25.736], [8.986, 5.477, 22.307], [4.864, 7.106, 19.895], [4.551, 3.672, 26.581], [5.412, 0.032, 26.226], [7.939, 3.311, 25.565], [8.086, 7.028, 21.18], [2.449, 3.846, 22.785], [9.342, 1.647, 22.163], [4.846, 0.789, 21.773], [9.305, 1.816, 25.443], [7.311, 4.173, 22.845], [0.126, 0.367, 26.054], [1.934, 5.534, 17.745], [3.315, 2.345, 21.591], [6.748, 0.131, 24.601], [6.281, 3.688, 20.916], [2.944, 5.998, 20.442], [2.797, 7.365, 25.962], [1.607, 0.235, 24.533], [5.479, 5.515, 21.026], [1.214, 6.842, 24.755], [5.718, 8.786, 24.333], [0.206, 1.802, 23.906], [10.442, 5.114, 24.069], [0.756, 8.811, 24.869], [4.415, 7.541, 21.959], [9.601, 4.48, 18.404], [4.152, 10.291, 18.37], [0.059, 8.15, 14.647], [7.919, 9.683, 20.251], [10.324, 3.647, 19.981], [2.176, 0.81, 22.406], [9.162, 7.758, 18.345], [8.319, 6.396, 11.56], [1.822, 3.337, 20.248], [5.494, 0.512, 16.615], [6.157, 5.083, 17.353], [2.596, 4.96, 12.268], [9.631, 9.186, 16.103], [2.81, 0.237, 17.0], [3.098, 6.821, 16.939], [0.465, 10.131, 13.725], [9.901, 3.553, 22.054], [4.276, 1.53, 12.155], [2.512, 2.781, 17.474], [10.271, 1.603, 20.328], [5.161, 6.32, 15.994], [5.818, 3.576, 16.18], [10.47, 8.819, 17.751], [5.789, 0.874, 19.152], [5.171, 9.195, 20.258], [8.863, 1.641, 12.624], [6.499, 0.185, 20.681], [4.806, 7.021, 14.191], [5.411, 0.212, 11.471], [10.22, 7.38, 22.577], [6.521, 6.637, 18.792], [7.598, 1.638, 15.304], [0.137, 10.48, 18.378], [5.714, 1.829, 15.464], [9.572, 1.637, 14.557], [4.886, 8.709, 13.972], [2.887, 0.423, 19.838], [0.827, 8.4, 19.52], [4.023, 3.253, 12.505], [0.954, 1.569, 15.542], [8.995, 8.037, 13.518], [0.023, 6.17, 14.808]]}, "structure_after_r2SCAN": {"cell_angstrom": [10.5, 10.5, 32.0], "elements": "O O O Si O O Si Si O O O O O O Si O O Si Si O O O Si O O Si Si Si Si O O O Si Si O O O O O O O O O Si O Si O O O O O O Si Si Si O Si O Si O Si O O Si O Si Si O O O O O O O Hf Hf O O O Hf O O O Hf O Hf Hf O O O O Hf O Hf O O Hf O Hf O Hf O O Hf O Hf O O O O O O Hf O O O O Hf Hf Hf O O O O O Hf O Hf O O O Hf Hf Hf O O Hf O Hf O O O O O O Zr Zr O Zr O O O O O W Zr O O Zr O O W O O O O W O O O W W O O O O O W Zr O O O O O O O", "tags": "010101000100110001111001111100000010100001110011001100111000000011110011212111122111122221111111211112222122122221112211222111121211211221221121111111111111111111111111111111111111111111", "positions_angstrom": [[1.491, 1.993, 8.949], [2.212, 4.105, 10.432], [9.067, 2.102, 5.443], [2.427, 1.607, 15.718], [9.126, 8.83, 7.601], [1.744, 4.321, 13.863], [10.117, 4.784, 8.325], [3.852, 3.66, 6.612], [1.049, 8.034, 7.667], [4.914, 8.46, 10.352], [8.272, 7.332, 5.6], [5.706, 0.946, 8.17], [7.176, 1.87, 10.179], [0.2, 10.223, 9.054], [5.2, 6.271, 7.227], [8.322, 10.027, 5.405], [3.523, 3.583, 8.172], [0.433, 1.123, 9.802], [0.152, 4.654, 14.013], [10.371, 4.841, 12.38], [7.075, 8.701, 11.855], [2.605, 4.09, 5.7], [10.39, 8.672, 8.603], [0.942, 1.025, 11.346], [6.517, 6.758, 13.485], [8.459, 2.214, 11.139], [6.121, 9.434, 10.798], [9.16, 5.03, 11.313], [1.323, 4.971, 6.074], [8.034, 4.657, 5.797], [4.728, 7.453, 6.221], [4.507, 6.543, 8.674], [7.152, 0.854, 8.921], [3.943, 8.838, 6.517], [2.562, 7.137, 10.011], [4.949, 4.838, 6.522], [9.95, 4.922, 9.901], [9.481, 3.463, 7.621], [6.614, 1.457, 5.724], [8.233, 0.871, 7.702], [0.058, 4.29, 5.335], [7.13, 9.868, 9.595], [4.058, 6.216, 12.413], [3.858, 7.841, 9.316], [1.112, 4.947, 7.702], [1.286, 8.006, 6.055], [9.608, 1.995, 10.017], [3.777, 1.972, 10.269], [4.82, 10.1, 6.09], [6.773, 6.34, 7.488], [8.18, 3.767, 11.483], [10.498, 7.886, 10.029], [9.26, 3.594, 6.004], [5.319, 1.043, 6.58], [2.731, 2.958, 9.427], [2.094, 9.284, 11.096], [1.693, 10.389, 12.186], [9.29, 6.03, 7.685], [9.034, 8.709, 5.976], [0.013, 8.662, 5.327], [8.076, 6.075, 6.604], [2.578, 8.879, 5.666], [1.52, 6.485, 5.577], [8.101, 0.973, 6.079], [3.794, 2.015, 14.86], [1.399, 7.833, 10.89], [7.733, 7.434, 12.605], [6.331, 4.009, 18.244], [3.565, 8.89, 8.096], [4.25, 2.17, 6.184], [3.036, 0.667, 12.724], [7.627, 5.72, 16.529], [6.505, 5.513, 25.439], [3.674, 8.285, 17.859], [3.793, 5.75, 25.539], [3.888, 9.424, 21.733], [1.25, 7.023, 12.273], [2.138, 9.048, 20.914], [9.665, 3.473, 14.49], [3.909, 1.848, 25.578], [7.817, 0.399, 25.581], [4.238, 5.601, 17.843], [7.875, 1.493, 23.253], [8.455, 8.852, 21.632], [1.119, 8.08, 16.433], [6.574, 7.441, 24.753], [1.011, 3.706, 23.97], [4.871, 7.463, 25.972], [10.091, 3.631, 25.558], [7.213, 1.907, 20.658], [4.648, 3.554, 22.008], [8.408, 6.203, 18.62], [2.831, 7.199, 14.578], [2.82, 4.074, 18.252], [4.204, 3.227, 19.549], [5.791, 1.822, 13.284], [9.167, 9.221, 25.374], [6.617, 9.997, 21.937], [3.607, 5.499, 21.835], [7.946, 4.699, 20.017], [1.091, 7.261, 20.706], [7.633, 8.199, 26.146], [7.92, 6.324, 23.608], [8.783, 5.25, 25.133], [5.3, 2.097, 24.146], [0.885, 10.555, 19.969], [2.323, 2.257, 24.497], [4.503, 5.538, 23.724], [9.86, 10.303, 21.544], [1.939, 5.163, 24.976], [2.588, 0.14, 25.738], [8.092, 9.154, 23.664], [5.995, 4.019, 23.991], [10.204, 5.879, 20.085], [2.917, 9.649, 23.473], [1.997, 6.659, 22.51], [9.866, 6.91, 25.619], [3.782, 9.077, 25.208], [8.741, 5.602, 21.805], [4.682, 7.183, 19.447], [4.24, 3.798, 26.053], [5.101, 0.158, 25.699], [7.628, 3.438, 25.037], [7.931, 7.187, 20.645], [2.188, 3.943, 22.266], [9.132, 1.773, 21.669], [4.604, 0.846, 21.325], [8.994, 1.942, 24.915], [7.078, 4.29, 22.34], [-0.185, 0.493, 25.526], [1.78, 5.464, 17.256], [3.106, 2.392, 21.089], [6.437, 0.258, 24.073], [6.101, 3.788, 20.437], [2.742, 6.195, 19.986], [2.486, 7.491, 25.434], [1.296, 0.361, 24.005], [5.255, 5.556, 20.515], [0.903, 6.968, 24.227], [5.408, 8.912, 23.805], [-0.094, 1.943, 23.41], [10.143, 5.247, 23.544], [0.445, 8.937, 24.342], [4.4, 7.54, 21.532], [9.469, 4.638, 17.918], [3.956, 10.372, 17.925], [0.309, 7.964, 14.257], [7.79, 9.868, 19.747], [10.144, 3.787, 19.506], [1.784, 1.01, 21.829], [8.931, 8.0, 17.733], [8.275, 6.35, 11.511], [1.627, 3.422, 19.693], [5.388, 0.596, 16.28], [6.017, 5.202, 16.972], [2.405, 5.053, 12.156], [9.741, 9.6, 15.574], [2.735, 0.151, 16.394], [2.915, 6.852, 16.576], [0.883, 9.704, 13.364], [9.665, 3.687, 21.563], [4.342, 1.704, 12.035], [2.517, 2.705, 16.921], [10.027, 1.739, 19.854], [4.964, 6.418, 15.646], [5.689, 3.669, 15.775], [10.285, 9.071, 17.236], [5.553, 1.007, 18.722], [5.035, 9.271, 19.767], [8.827, 1.432, 12.52], [6.322, 0.289, 20.188], [4.674, 7.127, 13.868], [5.374, 0.252, 11.374], [10.026, 7.521, 22.128], [6.364, 6.701, 18.338], [7.578, 1.664, 15.194], [0.085, 10.685, 17.935], [5.726, 1.924, 15.166], [9.501, 1.541, 14.41], [4.751, 8.807, 13.598], [2.68, 0.685, 19.251], [0.46, 8.614, 19.209], [3.834, 3.385, 12.396], [0.989, 1.537, 14.964], [8.996, 7.933, 13.45], [0.013, 6.058, 14.759]]}, "run_times": ["melt and quench of 2 cells with the learned potential PET-MAD, 64 runs (186 atoms): 4,592 to 6,851 s each on 4 vCPUs (AMD EPYC).", "r²SCAN relaxation, 128 runs (186 atoms): 148 to 1,033 s each on 16 vCPUs (AMD EPYC, Intel Xeon).", "HSE06 single point, 4 runs (186 atoms): 611 to 1,264 s each on 16 vCPUs (AMD EPYC, Intel Xeon)."]}